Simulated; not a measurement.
{"formula": "BiCuOS", "space_group": "C222_1", "property": "Bader charges", "method": {"name": "r²SCAN, with Bader's analysis of the density", "program": "our DFT code", "known_error": "In our tests on over 100 crystals, our DFT code's and VASP's mean charges of an element differed by 0.01 e in the median, and by about 0.3 e at most, in perchlorates, where our DFT code's match a calculation with all the electrons."}, "notes": ["Sites are numbered by element in the order of the structure's list, and are given only where an element's atoms differ by 0.05 e or more.", "A Bader charge is not an oxidation state: in a salt it's usually smaller, and in an alloy it also counts how the atoms share the space.", "Our own script averages the atoms' charges, and gives any maximum of the density on a bond between two like atoms of a non-metal or metalloid to those atoms.", "The values leave out spin–orbit coupling.", "The remaining notes are on the crystal's structure and ground state.", "r²SCAN puts Cu's and Ag's filled d levels too high, so such a compound's gap is typically 0.6 to 1.1 eV too narrow, and can close.", "With spin–orbit coupling a gap in r²SCAN is usually too narrow, so it needn't be nearer the real one than the gap without."], "values": {"mean_charges_e": {"Bi": 1.8, "Cu": 0.36, "O": -1.23, "S": -0.93}, "charges_of_unlike_sites_e": {"Cu1": 0.38, "Cu2": 0.33}, "mean_basin_volumes_Å3": {"Bi": 18.8, "Cu": 19.3, "O": 12.4, "S": 26.2}}, "structure": {"cell": {"a": 5.57, "b": 19.814, "c": 5.564}, "sites": [["Bi", "8c", 0.2442, 0.1871, 0.4975], ["Cu", "4a", 0.2203, 0, 0], ["Cu", "4b", 0, 0.4225, 0.25], ["O", "4b", 0, 0.2505, 0.25], ["O", "4b", 0, 0.7499, 0.25], ["S", "8c", 0.2323, 0.1072, 0.0135]], "relaxed_in": "r²SCAN", "starting_structure": "a calculated one from the Open Quantum Materials Database"}, "ground_state": {"method": "r²SCAN", "program": "our DFT code", "energy_above_hull_meV_per_atom": 86, "magnetic_order": "none"}, "notes_on_the_results": {"notes": ["The remaining notes are on the crystal's structure and ground state.", "The crystal's relaxation began in space group P2_1 with 16 atoms in the primitive cell, and ended within 0.03 Å of the higher symmetry of space group C222_1.", "The crystal lies 86 meV per atom above another structure of this formula, one from OQMD in space group P4/nmm."]}, "run_times": {"this_property": ["Our DFT code, r²SCAN single point with Bader charges (16 atoms, 140 k-points): 25 s on 16 vCPUs (AMD EPYC)."]}}